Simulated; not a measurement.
{"title": "A matched pair for the selective deposition of HfO₂: HfCl₄, with BuSH as the inhibitor, on Ta(110) and on SiO₂", "precursor": "HfCl₄ [hafnium tetrachloride]", "inhibitor": "BuSH [butanethiol]", "series": ["Selective deposition: HfCl₄ [hafnium tetrachloride], after BuSH [butanethiol], on two surfaces. The first is each member in turn, and the second is amorphous SiO₂ with 4.1 OH per nm²"], "method": "Plane-wave PAW DFT, on periodic slabs. Learned potentials quenched any glass and proposed the poses and paths, and r²SCAN+rVV10 refined the lowest, so it gives the structures, bond lengths and charges. The other functionals' energies are single points on those structures, with hybrids only where the slab has a gap. A lower pose or path may exist, and only a few sorts of first reaction were searched. On a layer those were up to three sorts at what is left of the surface, and one attack on the inhibitor.", "known_errors": "Such calculations failed our test of whether they predict a measured selectivity. A kinetic rule, which we fixed beforehand, turned their energies into a call of growth on one surface, on the other, or with no selectivity. It was right for 22 of 50 published cases (44%), where always saying “no selectivity” is right for 25. Of the 25 selective cases it got 6 and had 3 backwards, and it called 9 of the other 25 selective. Where all the functionals agreed it was right for 19 of 38. On 24 further cases it got 11, as does that same guess. This tests the slabs, the energies and that rule together, and says nothing of any one energy's accuracy. The simpler comparisons of rates that are given here weren't tested themselves, and neither they nor the methods' agreement should be read as a forecast of whether or where a film grows. Each surface is one small, ideal patch, which is taken to stay as it is. A rate is that of the most reactive site that was found, however scarce, so a face with few such sites can seem as reactive as one with many. Steps, grain boundaries, dirt, later reactions, the precursor's decomposition in the gas and the growth of nuclei are left out, so a ratio of first steps' rates isn't a film's selectivity. This method's transition states missed our check against measurements: r²SCAN+rVV10 put 18 of 19, mostly of small molecules on silicon and metals, lower against the gas than experiments do, and was off by 0.38 eV on average (76% of their mean size, or 3.7 decades in a rate at 250 °C), and rev-vdW-DF2 by 0.30 eV (59%). A second check judged r²SCAN+rVV10's mean errors by pass marks that we fixed beforehand. Its measurements are mostly of small molecules, and its desorptions mostly of weakly bound ones, near 200 K. The 55 free-energy barriers to desorption from metals were 22% off, mostly too high, which passes, but is no better than guessing one value for all (rev-vdW-DF2 was 30% off, mostly too low, and misses). Without Au and Ag r²SCAN+rVV10's error is 32%, which would miss. The 31 on bare oxides and graphite were 18% off, which passes (rev-vdW-DF2 was 29% off, and misses). The 20 prefactors of desorption were 1.5 decades off, mostly too high, which only just passes, but is no better than guessing one value for all. The 16 free-energy barriers to a first reaction on metals were 26% off, mostly too low, which misses (rev-vdW-DF2 was 26% off, mostly too low, and misses). The 14 free-energy barriers to a layer's decomposition on metals were 51% off, mostly too high, which misses, and is no better than guessing one value for all (rev-vdW-DF2 was 50% off, and misses). The worst was four times too high, in a perfect layer that left its fragments no free site, and 3 more layers gave no value. The 10 chances that a precursor reacts at a collision were 4.2 decades off, too high in 8, which misses, and is no better than guessing one value for all (rev-vdW-DF2 was 4.0 decades off, too high in 8, and misses). About half of those references are our estimates from the dose that saturates a face, whereas the calculation is for its best site. The 12 chances that H₂ or CH₄ reacts at a collision with a metal were 1.6 decades off, too high in 12, which passes (rev-vdW-DF2 was 1.0 decades off, too high in 10, and passes). The 43 full layers' densities were 27% off, which misses. On metals the outcome was right for 42 of 43 molecules that react on heating, and 18 of 27 that leave whole, which misses. Another 5 of its slowest cases hadn't ended. No rate was checked for a precursor of Mo, Ru or Hf, on a native oxide, or for any precursor on a layer. The SiO₂ slab isn't in its lowest form. The values here count from the slab as it was prepared, unless they say otherwise.", "definitions": "Energies are electronic ones, in eV, with no zero-point term. A binding energy, a top and a reaction energy count from the surface and the molecule apart, and are negative where they lie lower. A reaction's top is its highest saddle, or what stands in for one, and its products may lie higher still. Its barrier is that top above the whole molecule's bound state, as it's given. No barrier was searched between that state and the gas or a path's start, so the desorption barrier is taken as the binding's size. A reaction's values are those of the site where its path was followed, and its product may lie lower at another. A table of the fastest reaction's rates takes each method's own fastest at each temperature. But on a layer each reaction's way in from the gas was followed too, and gives the top where it's the harder step. A layer's loss counts from the intact layer, with any co-reactant apart. It's that of one of the better-held molecules, so a weaker one may go sooner, and the last ones later. A method that has no value for it is given r²SCAN+rVV10's in the fates. Those and the uptakes are a freshly dosed layer's, before any co-reactant. A star marks what is bound to the surface, and ·H a molecule or ligand that has taken up a hydrogen.", "rates": {"about": "Rates are by transition-state theory, from each named method's energies on r²SCAN+rVV10's structures, with a value for each temperature. The spread is the range of the methods' logarithms. rev-vdW-DF2 and optB88-vdW are close kin, so their agreement shows little. Gases are ideal, with their translation, rigid rotation, symmetry number and spin. Calculated vibrations are r²SCAN+rVV10's harmonic ones, of the whole molecule and of the surface's light atoms that it engages. A small imaginary one counts as real, and any under 50 cm⁻¹ is raised to that. Vibrations from the clean face are r²SCAN+rVV10's harmonic ones for the same sort of state without the inhibitor, so they leave out any entropy that crowding takes. Estimated vibrations come from a rule of ours, which turns a gas's rigid motions into soft vibrations and is fitted to calculated ones, so their prefactors are only typical ones. On 919 calculated states, most of them outside that fit, it misses the free energy's thermal part by 12% on average (about 13-fold in a rate at 280 °C), and by far more with bulky ligands, so it's shifted to match a like calculated state where there is one. Every site is taken to cover 0.2 nm², to match the calculated one, to ignore its neighbours and to trap each molecule that strikes it while it's empty. Desorption follows from that by detailed balance. “At once” marks a constant over kT/h, about 10¹³ s⁻¹, where this theory fails and no spread is given. A reaction's rate is how fast an unreacted site is converted for good, if that were its only reaction. A product can fall back until its by-product leaves, or until a further step uses it up, which is assumed to take a second. Only the time that a site spends unreacted is counted, so a rate can exceed that step's. A reaction with no barrier, whose product lies below the bound molecule, is taken straight from the gas, with no wait as that molecule, so its rate is an upper limit. A layer's group that leaves as a molecule counts as lost only once it's in the gas. An H atom that splits off an arriving molecule on a metal is assumed not to return. The rate includes the wait for a molecule, so it can't exceed the collisions, and methods that all reach that limit may still differ on the barrier. Tunnelling, other conformers and a weakly bound molecule's free gliding are left out, so the spread isn't the whole error. These are single steps on an ideal face, and not rates of growth.", "celsius": [150, 250, 350], "pressures_Pa": {"precursor": 10, "inhibitor": 100}}, "surfaces": {"Ta(110)": {"is": "bare Ta(110)", "work_function_eV": {"r²SCAN+rVV10": 4.98}}, "SiO₂": {"is": "amorphous SiO₂ with 4.1 OH per nm²", "note": "This is one patch of 1.5 nm² of one glass, whose sites differ from each other and from other patches'. It has strained small rings, and hollows about 5 Å deep.", "slab's_band_edges_from_the_vacuum_eV": {"r²SCAN+rVV10": {"highest_filled": -8.15, "lowest_empty": -1.93}, "HSE06-D3(BJ)": {"highest_filled": -9.09, "lowest_empty": -1.75}}}}, "precursor_on_the_clean_surfaces": {"Ta(110)": {"cell": "1.23 nm², 64 atoms before the gas, 3×3 k-points and 510 eV", "whole_molecule": {"held_by": "5 bonds between its Hf and the face's Ta and 6 bonds between its Cl and the face's Ta", "shortest_distances_Å": {"its Hf to the face's Ta": 2.58, "its Cl to the face's Ta": 2.56}, "its_most_stretched_bond": "Hf–Cl, by 13%", "bader_charge_of_the_bound_molecule_e": -1.26, "binding_energy_eV": {"r²SCAN+rVV10": -3.27, "rev-vdW-DF2": -2.74, "optB88-vdW": -2.74, "spread": "0.53 eV (16%)"}, "vibrations": "calculated"}, "fastest_reaction_by_r²SCAN+rVV10_at_250_C": {"equation": "HfCl₄ → HfCl₂* + Cl* + Cl*, in which further bonds part too", "doubts": ["Some of these results are doubtful; see the notes after them."], "sort": "scission of its Hf–Cl bond", "lengths_at_its_top_Å": {"Hf–Cl, parting": 3.87}, "bader_charge_of_the_gas's_atoms_at_its_end_e": -1.67, "reaction_energy_eV": {"r²SCAN+rVV10": -3.8, "rev-vdW-DF2": -3.05, "optB88-vdW": -2.93, "spread": "0.87 eV (23%)"}, "vibrations": "calculated", "notes_on_the_results": {"doubts": ["One of its bonds parts where no saddle was located, so its saddle is that of another stage.", "Bonds other than its own changed too, and the energies include that.", "Its reaction energy is that of a lower form of the product, to which no way was calculated."]}}}, "SiO₂": {"cell": "1.45 nm², 101 atoms before the gas, 1×1 k-points and 540 eV", "whole_molecule": {"held_by": "2 bonds between its Hf and the face's O and 2 hydrogen bonds between its Cl and the face's H", "shortest_distances_Å": {"its Hf to the face's O": 2.32, "its Cl to the face's H": 2.36}, "its_most_stretched_bond": "Hf–Cl, by 6%", "bader_charge_of_the_bound_molecule_e": -0.04, "binding_energy_eV": {"r²SCAN+rVV10": -1.32, "rev-vdW-DF2": -1.03, "optB88-vdW": -1.28, "HSE06-D3(BJ)": -1.36, "ωB97M-V": -1.44, "spread": "0.41 eV (31%)"}, "vibrations": "calculated", "desorption": {"log10_prefactor_per_second_at_250_C": 17.4, "log10_rate_constant_per_second": {"r²SCAN+rVV10": [3.0, 5.7, 7.6], "rev-vdW-DF2": [6.4, 8.5, 9.9], "optB88-vdW": [3.5, 6.2, 8.0], "HSE06-D3(BJ)": [2.5, 5.4, 7.3], "ωB97M-V": [1.6, 4.6, 6.7], "spread": [4.8, 3.9, 3.2]}}}, "fastest_reaction_by_r²SCAN+rVV10_at_250_C": {"equation": "O–H* + HfCl₄ → O–HfCl₃* + HCl", "sort": "exchange of its Cl with the face's O–H", "lengths_at_its_top_Å": {"O–H, parting": 1.39, "H–Cl, forming": 1.43, "Hf–O, forming": 2.1}, "reaction_energy_with_the_by_product_in_the_gas_eV": {"r²SCAN+rVV10": -0.56, "rev-vdW-DF2": -0.43, "optB88-vdW": -0.59, "HSE06-D3(BJ)": -0.66, "ωB97M-V": -0.67, "spread": "0.24 eV (43%)"}, "desorption_barrier_of_the_by_product_eV": {"r²SCAN+rVV10": 0.5, "rev-vdW-DF2": 0.4, "optB88-vdW": 0.49, "HSE06-D3(BJ)": 0.43, "ωB97M-V": 0.49, "spread": "0.10 eV (20%)"}, "vibrations": "calculated", "log10_prefactor_per_second_at_250_C": 12.5}}}, "inhibitor_on_the_clean_surfaces": {"Ta(110)": {"cell": "1.23 nm², 64 atoms before the gas, 3×3 k-points and 510 eV", "whole_molecule": {"held_by": "2 bonds between its S and the face's Ta", "shortest_distances_Å": {"its S to the face's Ta": 2.5}, "bader_charge_of_the_bound_molecule_e": -0.37, "binding_energy_eV": {"r²SCAN+rVV10": -2.08, "rev-vdW-DF2": -1.77, "optB88-vdW": -1.77, "spread": "0.31 eV (15%)"}, "vibrations": "calculated", "desorption": {"log10_prefactor_per_second_at_250_C": 18.0, "log10_rate_constant_per_second": {"r²SCAN+rVV10": [-5.8, -1.2, 1.8], "rev-vdW-DF2": [-2.2, 1.7, 4.3], "optB88-vdW": [-2.1, 1.7, 4.3], "spread": [3.7, 2.9, 2.5]}}}, "fastest_reaction_by_r²SCAN+rVV10_at_250_C": {"equation": "BuSH → SBu* + H*, by S–H scission", "doubts": ["Some of these results are doubtful; see the notes after them."], "sort": "scission of its S–H bond", "bader_charge_of_the_gas's_atoms_at_its_end_e": -1.4, "vibrations": "calculated", "notes_on_the_results": {"doubts": ["No barrier was found on the path to its product, so its rate is an upper limit.", "Its reaction energy is that of a lower form of the product, to which no way was calculated."]}}, "other_reactions": [{"equation": "BuSH → SH* + C₄H₉*", "doubts": ["Some of these results are doubtful; see the notes after them."], "notes_on_the_results": {"doubts": ["Another proposed path, which might be lower, came to nothing in DFT.", "Its reaction energy is that of a lower form of the product, to which no way was calculated."]}}]}, "SiO₂": {"cell": "1.45 nm², 101 atoms before the gas, 1×1 k-points and 540 eV", "whole_molecule": {"held_by": "2 hydrogen bonds between its S and the face's H", "shortest_distances_Å": {"its S to the face's H": 2.17}, "bader_charge_of_the_bound_molecule_e": 0.09, "binding_energy_eV": {"r²SCAN+rVV10": -0.94, "rev-vdW-DF2": -0.9, "optB88-vdW": -1.14, "HSE06-D3(BJ)": -1.03, "ωB97M-V": -0.94, "spread": "0.24 eV (26%)"}, "vibrations": "calculated", "desorption": {"log10_prefactor_per_second_at_250_C": 17.4, "log10_rate_constant_per_second": {"r²SCAN+rVV10": [7.6, 9.5, 10.8], "rev-vdW-DF2": [8.1, 9.9, 11.1], "optB88-vdW": [5.2, 7.5, 9.1], "HSE06-D3(BJ)": [6.5, 8.6, 10.0], "ωB97M-V": [7.6, 9.5, 10.8], "spread": [2.9, 2.4, 2.0]}}}, "fastest_reaction_by_r²SCAN+rVV10_at_250_C": {"equation": "OH* + BuSH → SBu* + H₂O", "sort": "condensation of its S–H with the face's O–H group", "lengths_at_its_top_Å": {"S–H, parting": 1.68, "Si–O, parting": 1.74, "H–O, forming": 1.16, "Si–S, forming": 2.47}, "desorption_barrier_of_the_by_product_eV": {"r²SCAN+rVV10": 0.2, "rev-vdW-DF2": 0.06, "optB88-vdW": 0.13, "HSE06-D3(BJ)": 0.06, "ωB97M-V": 0.17, "spread": "0.14 eV (70%)"}, "vibrations": "calculated", "log10_prefactor_per_second_at_250_C": 11.9}, "other_reactions": [{"equation": "BuSH → SBu* + H*, by S–H scission, opening one of the face's Si–O bonds", "notes_on_the_results": {"doubts": ["At 250 °C its product mostly falls back.", "A path with a saddle 0.12 eV lower was passed over, for its poorer product or its other stages."]}}]}}, "inhibitor_layers": {"Ta(110)": {"form": "a layer of C₄H₉S from BuSH, held by S–Ta bonds (BuSH → C₄H₉S* + ½ H₂)", "molecules_in_the_cell": 7, "molecules_per_nm2": 5.7, "height_Å": 7.7, "bonds_to_the_face": {"S–Ta": {"for_each_molecule": 3.6, "mean_Å": 2.56}}, "share_of_the_face_hidden_from_above": 1.0, "widest_opening_from_above_Å": 0.2, "widest_opening_with_one_missing_Å": 1.8, "energy_of_adding_the_first_eV": {"r²SCAN+rVV10": -3.69, "rev-vdW-DF2": -3.24, "optB88-vdW": -3.22, "spread": "0.47 eV (13%)"}, "loss_by_heat": {"equation": "C₄H₉S* → C₄H₉* + S*", "doubts": ["Some of these results are doubtful; see the notes after them."], "reaction_energy_eV": {"r²SCAN+rVV10": -1.42, "rev-vdW-DF2": -1.25, "optB88-vdW": -1.25, "spread": "0.17 eV (12%)"}, "vibrations": "calculated and estimated", "log10_rate_of_crossing_its_top_per_molecule_per_second": {"r²SCAN+rVV10": [10.1, 10.6, 11.0], "rev-vdW-DF2": [10.5, 11.0, 11.3], "optB88-vdW": [10.4, 10.9, 11.2], "spread": [0.4, 0.4, 0.3]}, "notes_on_the_results": {"doubts": ["In C₄H₉S* → C₄H₉* + S* nothing was followed to the gas. Its products lie where the path ended, which may be far above their lowest places. So the molecule may decompose nearly as fast as it crosses that top.", "The layer is crowded, in that its weakest molecule gains 1.6 eV less than a lone one in r²SCAN+rVV10. Any one molecule's loss can relieve that, so a fast loss may only thin the layer."]}}}, "SiO₂": {"form": "a layer of C₄H₉S from BuSH, held by S–Si bonds, in place of some of the face's OH (BuSH + OH* → C₄H₉S* + H₂O)", "molecules_in_the_cell": 5, "molecules_per_nm2": 3.4, "height_Å": 3.5, "bonds_to_the_face": {"S–Si": {"for_each_molecule": 1.0, "mean_Å": 2.11}}, "share_of_the_face_hidden_from_above": 0.94, "widest_opening_from_above_Å": 1.6, "widest_opening_with_one_missing_Å": 2.4, "face's_protons_left_in_the_cell": {"O–H": 1}, "energy_of_adding_the_first_eV": {"r²SCAN+rVV10": 0.24, "rev-vdW-DF2": 0.19, "optB88-vdW": 0.06, "HSE06-D3(BJ)": 0.06, "ωB97M-V": 0.2, "spread": "0.18 eV (75%)"}, "notes_on_the_results": {"doubts": ["By r²SCAN+rVV10 this form wouldn't be taken up in 100 s at 100 Pa and then stay for a second, between 100 and 300 °C, so the layer may not form.", "At 200 °C, with the inhibitor at 100 Pa and what it gives off at 0.1 Pa, this layer's free energy is about 1.7 eV a cell above that of the clean face, by r²SCAN+rVV10 and a lone molecule's thermal terms. So it would fill only with more of the inhibitor, or less of that gas."]}}}, "precursor_on_a_full_layer": {"Ta(110)": {"note": "These take the layer as given, though r²SCAN+rVV10 doesn't show it to stay at 150 or 250 or 350 °C.", "cell": "1.23 nm², with 162 atoms in the slab and its layer, 3×3 k-points and a cutoff of 510 eV", "whole_molecule": {"held_by": "no bond or hydrogen bond, going by distances", "shortest_distances_Å": {"its Hf to an inhibitor's H": 2.82}, "height_of_its_Hf_above_the_undisturbed_layer's_highest_heavy_atom_Å": 2.8, "bader_charge_of_the_bound_molecule_e": -0.13, "binding_energy_eV": {"r²SCAN+rVV10": -0.41, "rev-vdW-DF2": -0.37, "optB88-vdW": -0.55, "spread": "0.18 eV (44%)"}, "vibrations": "estimated", "desorption": {"log10_rate_constant_per_second": {"r²SCAN+rVV10": [12.9, "at once", "at once"], "rev-vdW-DF2": ["at once", "at once", "at once"], "optB88-vdW": [11.3, 12.3, 13.0]}}}}, "SiO₂": "It wasn't calculated, since this layer isn't shown to stay at any of these temperatures, by any of the methods."}, "precursor_on_a_layer_with_one_molecule_missing": {"Ta(110)": {"note": "These take the layer as given, though r²SCAN+rVV10 doesn't show it to stay at 150 or 250 or 350 °C.", "cell": "1.23 nm², with 148 atoms in the slab and its layer, 3×3 k-points and a cutoff of 510 eV", "whole_molecule": {"held_by": "no bond or hydrogen bond, going by distances", "shortest_distances_Å": {"its Cl to an inhibitor's H": 2.85}, "height_of_its_Hf_above_the_undisturbed_layer's_highest_heavy_atom_Å": 2.9, "bader_charge_of_the_bound_molecule_e": -0.11, "binding_energy_eV": {"r²SCAN+rVV10": -0.4, "rev-vdW-DF2": -0.37, "optB88-vdW": -0.55, "spread": "0.18 eV (45%)"}, "vibrations": "estimated", "desorption": {"log10_rate_constant_per_second": {"r²SCAN+rVV10": ["at once", "at once", "at once"], "rev-vdW-DF2": ["at once", "at once", "at once"], "optB88-vdW": [11.3, 12.3, 12.9]}}}, "notes_on_the_results": {"doubts": ["The search met a form of the layer that lies 0.40 eV below the one that it was given, and its energies count from that."]}}, "SiO₂": "It wasn't calculated, since this layer isn't shown to stay at any of these temperatures, by any of the methods."}, "comparison": {"about": "These are calculated steps on ideal slabs, and no forecast of whether or where a film grows, even where the methods agree. A rule that we built on such steps called 22 of 50 published cases of selective deposition rightly (44%), where always saying “no selectivity” gets 25. What follows comes from the same states as the rates above. The precursor's uptake is how often an empty site gains it for at least a second. Where the bound molecule stays that long, every collision is assumed to count, less any that a calculated saddle before that state turns back. Otherwise it's the collisions times the chance of its likeliest reaction that leaves its central atom there. It has a range where a product can fall back or carry that atom off, or where the whole molecule, if it ignored its neighbours, would fill most sites but leaves within a second, as the further step that uses that state up takes a second or no time. Where r²SCAN+rVV10 has a by-product leave within that second, its calculated exit is the further step, and gives no range. By our own criterion the inhibitor stays where a lone molecule takes the layer's form within 100 s at 100 Pa, and then can't return to the gas within a second. A form that loses an H to a metal, or an acidic one to a bare metallic nitride's N or a metal's adsorbed O (whose hop to the metal is assumed), stays instead unless it's over 0.2 eV uphill in free energy, with that H adsorbed or gone as H₂ at 0.1 Pa, and always where we lack the H's energy. The layer is then taken to be complete, unless heat removes one of its molecules, or takes one over the top of a scission on a metal (other than a β hydrogen's), within a second, which may only thin it, and the precursor then has no rate. Nor has it where a form that wouldn't last crosses such a top, or loses one of two fragments other than H, sooner than it returns to the gas. Otherwise, where no form stays the surface is taken to be clean, though a few molecules may still break there, and where only another form does, whose layer wasn't calculated, the precursor has no rate. A layer is full by our own cut-off on what a further molecule gains, and a missing molecule's site is as it was before the inhibitor came. Further bonds, cross-links and reactions of a molecule's leftover ligands are left out, and only a few sorts of loss were searched. A form that has given off a by-product is assumed not to return, though on a hydroxylated oxide it might, by taking a neighbouring OH's proton.", "the_inhibitor's_fate": {"Ta(110)": {"r²SCAN+rVV10": ["thins or decomposes", "thins or decomposes", "thins or decomposes"], "rev-vdW-DF2": ["thins or decomposes", "thins or decomposes", "thins or decomposes"], "optB88-vdW": ["thins or decomposes", "thins or decomposes", "thins or decomposes"]}, "SiO₂": {"r²SCAN+rVV10": ["reacts too slowly to stay", "reacts too slowly to stay", "reacts too slowly to stay"], "rev-vdW-DF2": ["reacts too slowly to stay", "reacts too slowly to stay", "reacts too slowly to stay"], "optB88-vdW": ["reacts too slowly to stay", "reacts too slowly to stay", "reacts too slowly to stay"], "HSE06-D3(BJ)": ["reacts too slowly to stay", "reacts too slowly to stay", "reacts too slowly to stay"], "ωB97M-V": ["reacts too slowly to stay", "reacts too slowly to stay", "reacts too slowly to stay"]}}, "log10_of_the_precursor's_uptake_on_Ta(110)_over_that_on_SiO₂": {"without the inhibitor": {"r²SCAN+rVV10": [0.0, 0.0, 0.0], "rev-vdW-DF2": [0.1, 0.4, 1.0], "optB88-vdW": [0.0, 0.0, 0.1], "spread": [0.1, 0.4, 1.0]}}, "at_250_C": {"the inhibitor": "By r²SCAN+rVV10, on Ta(110) the inhibitor thins or decomposes, and on SiO₂ it reacts too slowly to stay. On Ta(110) heat breaks up a better-held molecule of the layer in very roughly 10^-11 s (C₄H₉S* → C₄H₉* + S*, -1.4 eV), though its fragments may rejoin. What that leaves can differ from the calculated gap.", "without the inhibitor": "By r²SCAN+rVV10, on Ta(110) the precursor binds by 3.3 eV and stays, and is assumed to be taken up at every collision, which is an upper limit, as any barrier on its way in is left out. On SiO₂ the precursor is taken up by reacting (O–H* + HfCl₄ → O–HfCl₃* + HCl), at about 10^4 s⁻¹. Its calculated uptake is within tenfold on the two by all 3 methods. It's over 1 s⁻¹ on both by all 3 methods."}}, "run_times": {"about": "Measured hours of all the calculations that this pair draws on, most of which other records share. A card is a GPU.", "programs": ["dft", "dft", "PET-MAD-S 1.6.0", "dft-python", "simple-dftd3 1.7"], "r²SCAN+rVV10": {"core_hours": 2552.89}, "rev-vdW-DF2": {"core_hours": 342.87}, "optB88-vdW": {"core_hours": 349.9}, "HSE06-D3(BJ)": {"core_hours": 0.25, "card_hours": 0.11}, "ωB97M-V": {"core_hours": 0.73, "card_hours": 0.2}, "searches, and other runs": {"core_hours": 852.72, "card_hours": 0.19}}}